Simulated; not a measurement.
{"material": "amorphous SiO₂/largely crystalline HfO₂ with an oxide layer of 75% P and 25% Pr", "family": "dipole layers between amorphous silica and largely crystalline hafnia", "design": {"dopant": "P", "codopant": "Pr", "share": 25}, "added_cations_1e14_per_cm2": {"P": 5.44, "Pr": 1.81}, "method": "Learned potentials made this structure. NEP89 quenched the two films, and PET-MAD relaxed them, and then, with every mass set to 25 u, melted the middle of the stack at 5000 K, held it at 3200 K for 4.5 ps, cooled it to 1400 K in 9 ps and then to 100 K, and relaxed it. r²SCAN in our DFT code at 500 eV (PAW, Γ point, dipole correction) then relaxed it for up to 12 steps, towards 0.12 eV/Å. Atoms tagged 0 stayed where the potentials put them, and those tagged 2 moved as one body. The undoped stacks' and crystalline oxides' values were calculated beforehand in our DFT code, with the same PAW files. A threshold shift is the vacuum step of a blank, which is the same stack with a layer of HfO₂, less this stack's. The learned potential is poor for open 4f shells, so it melted La in place of Pr, and only the DFT relaxation tells the two apart. There Pr is trivalent, with its 4f electrons held in the core, so their levels are left out of the gap. In trials with P alone, no chain of bonds joined the silica to the hafnia in 3 of 16 cells. The shift of such a cell is that of two separate faces with the oxide between them, and not of a bonded gate stack.", "check_against_measurements": "This method missed its check: for six elements, differences between mean shifts were 0.32 V off, where 0.25 was allowed and predicting no change gives 0.44. That supports a large change's direction, and not its size. The other quantities are unchecked. No measured shift was compared for P. No measured shift was compared for Pr.", "limits": "There is no silicon channel, gate metal or fixed charge, and the layer was put at the interface by hand. The potentials have no explicit long-range electrostatics. PET-MAD's energies favour large dipoles more than r²SCAN's do, so it probably exaggerates differences between layers. The slab's free faces can set its gap. The melt's height is fixed by an assumed volume for each oxide, which the added thickness mostly repeats.", "note": "This is one small glass. Its step scatters from glass to glass by 0.6 to 1.2 V, depending on the layer, so only the mean of many is a prediction. A state's shares are as our DFT code divides it among the atoms, and another division would give other shares.", "caution": "Some of these results are doubtful; see the notes after them.", "zero_of_the_shifts": "The blank only adds HfO₂ to HfO₂, which should shift nothing, yet its vacuum step lies 0.26 ± 0.05 V from that of the stack with no layer, for an unknown cause. So the zero of these shifts is unsure by about that much, and those from the blank were mostly more negative than the measured ones.", "threshold_shift_of_all_cells_V": {"mean": -0.481, "standard_error": 0.098, "cells": 127, "mean_from_the_stack_with_no_layer": -0.208}, "r2SCAN": {"vacuum_step_hafnia_less_silica_eV": -1.613, "slab_gap_eV": 4.365, "highest_filled_state_shares": {"O": 0.95, "Si": 0.0, "Hf": 0.05, "P": 0.0, "Pr": 0.0}, "lowest_empty_state_shares": {"O": 0.42, "Si": 0.0, "Hf": 0.57, "P": 0.0, "Pr": 0.0}, "threshold_shift_V": -0.212, "largest_force_left_eV_per_angstrom": 0.102, "dopants": {"P": {"effective_coordination_number": 3.84, "oxygen_bond_angstrom": 1.532, "share_of_its_oxygens_on_Si": 0.09, "share_of_its_oxygens_on_Hf": 0.61}, "Pr": {"effective_coordination_number": 6.39, "oxygen_bond_angstrom": 2.441, "share_of_its_oxygens_on_Si": 0.0, "share_of_its_oxygens_on_Hf": 0.57}}, "Si_O_Si_bridges": 47, "oxygens_on_one_Si": 2, "O_O_bonds": 0}, "structure_from_the_learned_potentials": {"cell_angstrom": [10.5, 10.5, 30.0], "elements": "O Si O O O O O O Si Si O O O Si O O O Si O O Si O O O Si Si O Si Si Si Si O O O O O O Si Si O Si O Si O O O O O Si Si O O O Si O O O Si O O Si O Si O O Si Si O O O O O Hf O O O Hf O O O O O O O O O Hf O Hf O O O O O O O Hf O O O O O Hf O Hf O O O Hf O Hf Hf Hf O O O Hf O Hf Hf O O O Hf Hf O Hf O Hf O O Hf O O O Hf O Hf Hf Hf O Hf O O P O P O Pr O O O Pr O O P O O P O O O O O P O O O O P", "tags": "11000011000111110101000110110001100010001001010111000100100101010110100021211122221122221212212211122111121222221212111121122122212211111212211111111111111111111111111111", "positions_angstrom": [[10.337, 4.192, 11.867], [0.71, 1.235, 9.225], [7.84, 9.416, 5.614], [8.157, 5.403, 7.404], [1.144, 0.239, 5.861], [3.814, 4.537, 5.602], [6.518, 8.77, 10.124], [6.679, 0.965, 9.689], [5.002, 1.686, 6.136], [2.759, 5.348, 6.564], [5.724, 2.92, 5.391], [4.396, 1.767, 11.931], [4.432, 10.317, 10.043], [4.318, 0.149, 11.66], [7.501, 4.722, 11.505], [6.102, 6.99, 12.061], [7.448, 3.324, 8.912], [9.092, 5.049, 11.257], [1.737, 1.59, 7.983], [2.883, 10.274, 12.348], [8.158, 5.497, 5.776], [0.932, 2.723, 5.663], [3.029, 6.828, 5.983], [9.337, 5.056, 9.668], [9.389, 8.107, 11.64], [9.995, 9.21, 8.666], [9.82, 8.601, 10.163], [1.086, 3.28, 11.339], [6.322, 9.556, 6.18], [4.019, 7.942, 6.598], [8.679, 4.283, 8.454], [5.492, 5.758, 9.878], [9.205, 6.546, 11.743], [1.177, 5.092, 6.463], [6.14, 9.698, 7.798], [0.122, 8.522, 5.618], [1.384, 2.111, 12.421], [4.744, 5.787, 8.46], [5.435, 4.437, 5.845], [9.903, 0.354, 8.716], [6.046, 5.49, 11.402], [5.652, 0.36, 5.52], [0.051, 3.935, 6.241], [4.979, 4.46, 12.078], [9.838, 3.474, 7.636], [4.968, 3.106, 9.857], [8.956, 8.503, 7.654], [1.242, 0.315, 10.497], [1.47, 0.535, 12.104], [6.153, 2.368, 9.038], [4.578, 7.365, 8.035], [5.369, 8.294, 5.766], [9.338, 4.465, 5.287], [6.49, 8.544, 11.732], [8.583, 6.984, 5.376], [2.973, 9.179, 6.508], [0.454, 2.649, 9.969], [1.333, 9.26, 6.465], [5.412, 1.902, 7.682], [2.64, 3.773, 11.072], [9.041, 8.372, 6.032], [5.464, 9.676, 12.344], [1.845, 1.586, 6.363], [10.375, 10.076, 17.108], [5.596, 4.886, 7.407], [4.195, 3.263, 11.284], [5.917, 10.054, 9.351], [3.397, 1.702, 5.954], [0.341, 0.083, 13.22], [3.217, 5.222, 8.147], [0.969, 8.95, 8.021], [6.674, 5.241, 5.146], [6.507, 7.75, 24.427], [1.109, 5.653, 16.443], [10.463, 6.012, 24.801], [1.298, 5.865, 20.858], [0.221, 4.073, 17.338], [1.388, 9.763, 20.723], [2.405, 9.508, 24.848], [5.21, 9.499, 24.797], [2.724, 4.252, 23.024], [0.004, 4.264, 22.837], [7.234, 7.848, 19.077], [6.753, 9.811, 20.813], [2.406, 6.002, 24.842], [7.979, 0.754, 23.036], [6.505, 0.751, 24.424], [7.651, 9.504, 24.854], [0.183, 4.109, 20.699], [0.01, 0.755, 22.84], [8.605, 6.682, 16.333], [10.455, 2.515, 24.791], [2.729, 0.753, 23.033], [2.37, 1.113, 15.429], [5.26, 7.745, 22.839], [7.982, 7.758, 23.043], [0.333, 7.836, 20.683], [4.117, 2.901, 14.9], [8.033, 8.821, 12.166], [5.253, 4.25, 22.831], [2.399, 2.507, 24.843], [4.052, 5.959, 21.105], [8.31, 6.17, 19.409], [9.444, 2.531, 21.256], [10.4, 0.715, 20.788], [0.012, 7.769, 22.848], [2.112, 0.498, 18.342], [7.976, 4.259, 23.031], [3.844, 6.002, 23.314], [7.646, 2.504, 24.842], [9.094, 6.008, 23.327], [1.256, 4.256, 24.42], [2.829, 5.858, 19.552], [5.259, 0.746, 22.836], [9.05, 4.241, 16.249], [5.208, 5.995, 24.793], [3.01, 2.401, 19.296], [9.801, 7.503, 19.052], [5.93, 8.068, 20.677], [5.498, 4.261, 20.77], [5.204, 2.503, 24.79], [1.351, 2.264, 20.453], [1.69, 4.196, 18.899], [1.262, 7.758, 24.431], [1.256, 0.756, 24.425], [4.025, 6.492, 17.772], [3.845, 9.503, 23.319], [7.651, 6.001, 24.852], [9.089, 2.508, 23.317], [4.286, 4.169, 19.119], [10.461, 9.516, 24.812], [3.84, 2.504, 23.313], [9.63, 4.501, 18.971], [7.235, 5.169, 17.756], [9.419, 0.82, 19.032], [1.816, 10.08, 16.548], [9.304, 5.958, 21.185], [6.502, 4.252, 24.419], [5.668, 0.951, 20.826], [9.098, 9.508, 23.331], [2.73, 7.755, 23.036], [3.012, 9.608, 19.582], [4.04, 2.569, 21.173], [6.629, 5.944, 20.627], [1.876, 5.28, 15.13], [5.701, 8.046, 16.617], [7.951, 5.309, 16.346], [4.751, 8.464, 18.973], [5.007, 4.547, 16.564], [2.131, 7.762, 19.391], [4.186, 9.428, 21.216], [10.495, 2.063, 17.142], [8.075, 8.783, 16.98], [9.238, 9.229, 14.72], [1.235, 5.566, 13.857], [2.908, 2.526, 15.681], [0.083, 8.282, 12.756], [1.688, 3.535, 15.443], [9.579, 0.886, 17.519], [3.333, 8.846, 17.081], [3.349, 5.54, 15.321], [1.232, 8.983, 14.916], [4.362, 0.812, 19.317], [8.24, 0.752, 16.854], [0.031, 9.237, 13.986], [3.256, 2.71, 17.182], [9.476, 9.436, 21.245], [6.876, 5.075, 15.307], [6.611, 2.649, 20.504], [4.519, 7.925, 17.516]]}, "structure_after_r2SCAN": {"cell_angstrom": [10.5, 10.5, 30.0], "elements": "O Si O O O O O O Si Si O O O Si O O O Si O O Si O O O Si Si O Si Si Si Si O O O O O O Si Si O Si O Si O O O O O Si Si O O O Si O O O Si O O Si O Si O O Si Si O O O O O Hf O O O Hf O O O O O O O O O Hf O Hf O O O O O O O Hf O O O O O Hf O Hf O O O Hf O Hf Hf Hf O O O Hf O Hf Hf O O O Hf Hf O Hf O Hf O O Hf O O O Hf O Hf Hf Hf O Hf O O P O P O Pr O O O Pr O O P O O P O O O O O P O O O O P", "tags": "11000011000111110101000110110001100010001001010111000100100101010110100021211122221122221212212211122111121222221212111121122122212211111212211111111111111111111111111111", "positions_angstrom": [[10.359, 4.196, 11.868], [0.71, 1.24, 9.22], [7.84, 9.416, 5.614], [8.157, 5.403, 7.404], [1.144, 0.239, 5.861], [3.814, 4.537, 5.602], [6.638, 8.798, 10.14], [6.721, 0.967, 9.677], [5.002, 1.686, 6.136], [2.759, 5.348, 6.564], [5.724, 2.92, 5.391], [4.455, 1.77, 11.915], [4.497, 10.287, 10.049], [4.4, 0.15, 11.654], [7.512, 4.733, 11.507], [6.159, 7.009, 12.052], [7.448, 3.324, 8.912], [9.106, 5.048, 11.263], [1.737, 1.59, 7.983], [2.956, 10.282, 12.314], [8.158, 5.497, 5.776], [0.932, 2.723, 5.663], [3.029, 6.828, 5.983], [9.332, 5.056, 9.672], [9.477, 8.092, 11.642], [9.995, 9.21, 8.666], [9.843, 8.59, 10.154], [1.111, 3.287, 11.329], [6.322, 9.556, 6.18], [4.019, 7.942, 6.598], [8.679, 4.283, 8.454], [5.5, 5.772, 9.874], [9.242, 6.54, 11.764], [1.177, 5.092, 6.463], [6.14, 9.698, 7.798], [0.122, 8.522, 5.618], [1.404, 2.11, 12.407], [4.744, 5.787, 8.46], [5.435, 4.437, 5.845], [9.903, 0.354, 8.716], [6.061, 5.508, 11.391], [5.652, 0.36, 5.52], [0.051, 3.935, 6.241], [4.986, 4.475, 12.051], [9.838, 3.474, 7.636], [4.998, 3.107, 9.841], [8.956, 8.503, 7.654], [1.29, 0.321, 10.467], [1.548, 0.546, 12.061], [6.169, 2.357, 9.026], [4.578, 7.365, 8.035], [5.369, 8.294, 5.766], [9.338, 4.465, 5.287], [6.59, 8.558, 11.747], [8.583, 6.984, 5.376], [2.973, 9.179, 6.508], [0.443, 2.645, 9.976], [1.333, 9.26, 6.465], [5.412, 1.902, 7.682], [2.669, 3.721, 11.008], [9.041, 8.372, 6.032], [5.559, 9.698, 12.349], [1.845, 1.586, 6.363], [10.969, 10.159, 16.858], [5.596, 4.886, 7.407], [4.227, 3.261, 11.259], [5.979, 10.046, 9.355], [3.397, 1.702, 5.954], [0.461, 0.029, 13.194], [3.217, 5.222, 8.147], [0.969, 8.95, 8.021], [6.674, 5.241, 5.146], [7.297, 7.893, 24.16], [1.665, 5.669, 15.989], [11.253, 6.154, 24.533], [2.097, 5.96, 20.616], [0.896, 4.133, 17.035], [2.125, 9.885, 20.493], [3.195, 9.65, 24.581], [6.0, 9.642, 24.53], [3.514, 4.395, 22.757], [0.794, 4.406, 22.57], [7.812, 7.836, 18.821], [7.436, 9.845, 20.5], [3.196, 6.145, 24.574], [8.769, 0.896, 22.769], [7.295, 0.893, 24.157], [8.441, 9.647, 24.586], [0.929, 4.247, 20.419], [0.8, 0.897, 22.573], [9.277, 6.566, 16.768], [11.245, 2.658, 24.524], [3.519, 0.895, 22.765], [3.079, 1.121, 15.179], [6.05, 7.887, 22.572], [8.772, 7.9, 22.776], [1.043, 7.962, 20.424], [4.85, 2.918, 14.687], [8.136, 8.819, 12.215], [6.043, 4.392, 22.564], [3.189, 2.649, 24.575], [4.872, 6.187, 20.78], [9.042, 6.266, 19.119], [10.214, 2.678, 20.995], [11.156, 0.85, 20.526], [0.802, 7.911, 22.581], [2.746, 0.524, 18.033], [8.766, 4.401, 22.764], [4.634, 6.144, 23.047], [8.436, 2.647, 24.575], [9.884, 6.15, 23.06], [2.046, 4.399, 24.153], [3.565, 5.993, 19.284], [6.049, 0.889, 22.569], [9.626, 4.225, 16.07], [5.998, 6.138, 24.525], [3.758, 2.549, 19.048], [10.437, 7.746, 18.838], [6.578, 8.084, 20.408], [6.286, 4.339, 20.484], [5.994, 2.645, 24.522], [2.096, 2.404, 20.162], [2.416, 4.339, 18.56], [2.052, 7.9, 24.163], [2.046, 0.899, 24.158], [4.728, 6.596, 17.446], [4.635, 9.646, 23.052], [8.441, 6.143, 24.584], [9.879, 2.65, 23.05], [5.006, 4.29, 18.846], [11.251, 9.658, 24.544], [4.63, 2.646, 23.046], [10.367, 4.612, 18.703], [7.768, 4.931, 17.698], [10.155, 0.991, 18.793], [2.419, 10.113, 16.278], [10.109, 6.119, 20.892], [7.292, 4.394, 24.152], [6.383, 0.989, 20.543], [9.888, 9.65, 23.064], [3.52, 7.898, 22.768], [3.699, 9.727, 19.315], [4.786, 2.715, 20.906], [7.44, 5.991, 20.438], [2.535, 5.233, 14.762], [6.385, 8.236, 16.357], [8.548, 5.268, 16.374], [5.39, 8.56, 18.688], [5.615, 4.616, 16.345], [2.803, 7.873, 19.117], [4.905, 9.577, 20.946], [11.139, 2.129, 16.808], [8.714, 8.863, 16.894], [9.618, 8.978, 14.709], [1.935, 5.379, 13.445], [3.633, 2.527, 15.444], [0.3, 8.23, 12.628], [2.408, 3.525, 15.208], [10.215, 0.988, 17.275], [3.969, 8.905, 16.754], [3.973, 5.583, 15.027], [1.646, 8.952, 14.71], [5.032, 0.925, 19.046], [8.836, 0.844, 16.707], [0.358, 9.13, 13.898], [3.977, 2.72, 16.941], [10.218, 9.59, 20.986], [7.533, 5.349, 15.259], [7.336, 2.699, 20.249], [5.184, 8.049, 17.217]]}, "notes_on_the_results": {"known_limit": "Where our DFT code holds a lanthanide's 4f shell in the core, it uses pslibrary's PAW files with an added f projector. That projector was set by agreement with VASP, so a repeat in VASP isn't wholly independent. "}, "run_times": ["melt and quench of 2 cells with the learned potential PET-MAD, 64 runs (170 atoms): 2,153 to 7,219 s each on 4 vCPUs (AMD EPYC, Intel Xeon).", "r²SCAN relaxation in our DFT code, 128 runs (170 atoms): 154 to 1,458 s each on 16 vCPUs (AMD EPYC, Intel Xeon).", "HSE06 single point in our DFT code, 4 runs (170 atoms): 589 to 889 s each on 16 vCPUs (AMD EPYC, Intel Xeon)."]}